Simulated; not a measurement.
{"formula": "Rb3Pb2PaO6", "space_group": "P-3m1", "property": "spin–orbit splittings at the band edges", "method": {"name": "r²SCAN with spin–orbit coupling", "program": "dft", "known_error": "In our tests on 11 semiconductors with no atom heavier than tellurium, r²SCAN's split-off energies were typically 5% under the measured ones (in Carrier and Wei, arXiv:cond-mat/0403409), while its gaps are usually too narrow, and its spin splittings have had only one test against measurement (Sakano et al., arXiv:1205.3005)."}, "notes": ["The bands, and so the gap, were made self-consistent with spin–orbit coupling, with no atom moved.", "The crystal has an inversion, which with time reversal keeps every level twofold, so no band's spins are split.", "Coordinates of k are in the reciprocal axes of the conventional cell.", "The remaining notes are on the crystal's structure and ground state.", "Few compounds of Pa have been made, so a missing competing phase is likelier than usual.", "Where empty 5f levels set the gap, that in r²SCAN can be far narrower than a hybrid functional's, and we haven't tested it against measurement.", "With spin–orbit coupling a gap in r²SCAN is usually too narrow, so it needn't be nearer the real one than the gap without."], "structure": {"cell": {"a": 6.252, "c": 7.477}, "sites": [["Rb", "1a", 0, 0, 0], ["Rb", "2d", "1/3", "2/3", 0.3553], ["Pb", "2d", "1/3", "2/3", 0.8252], ["Pa", "1b", 0, 0, 0.5], ["O", "6i", 0.1633, 0.8367, 0.6709]], "relaxed_in": "r²SCAN", "starting_structure": "a calculated one from the Alexandria database"}, "values": {"r²SCAN_gap_without_the_coupling_eV": 3.1, "r²SCAN_gap_with_the_coupling_eV": 2.99, "valence_top_at": "near k = (0, 0.4, 0.4)", "conduction_bottom_at": "H", "valence_spin_splitting_meV": 0, "valence_spin_splitting_coefficient_α_eV_Å": 0, "conduction_spin_splitting_meV": 0, "conduction_spin_splitting_coefficient_α_eV_Å": 0}, "ground_state": {"method": "r²SCAN", "program": "dft", "energy_above_hull_meV_per_atom": 0, "magnetic_order": "none"}, "notes_on_the_results": {"notes": ["Without the coupling, neither edge is a threefold level that lies clear of the other bands, so no split-off energy is given."]}, "run_times": {"this_property": ["r²SCAN+SOC single point with band energies (12 atoms, 36 k-points, with a search for the band edges over many further k-points): 17 s on 16 vCPUs (Intel Xeon)."]}}